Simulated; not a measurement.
{"reaction": "GaBr3(NH2Me) → GaBr3 + MeNH2", "what": "Loss of NH2Me from tribromo(methylamine)gallium as a neutral molecule, in the gas", "ligands": {"NH2Me": "methylamine"}, "about": "Each species is calculated as one uncharged molecule in vacuum, in its lowest form found, whatever its form in a real solid, liquid or vapour. Molecules are chosen to fill series, and some have never been made.", "series": ["Loss of NH2Me from MBr3(NH2Me) as a neutral molecule, in the gas", "Loss of L from GaBr3L as a neutral molecule, in the gas", "Loss of NH2Me from Ga(NH2Me)Z3 as a neutral molecule, in the gas"], "method": {"program": "The DFT code, in Gaussian basis sets, with all electrons and scalar relativity (X2C).", "structures": "Shapes, conformers and spins were searched with the learned potential OrbMol-v2. The lowest few of each spin were then relaxed in PBE0-D3(BJ), which also gave the harmonic vibrations. That used x2c-TZVPPall on C and H, and the energies' basis on other atoms.", "energies": "Single points on those structures, each with a search for lower electronic states, in x2c-TZVPPall (quadruple zeta from K on) with added diffuse functions, and with no counterpoise correction. Open shells are unrestricted, and so is a singlet where that lowers it. Each species has the spin that is lowest in ωB97M-V, which is the main method. ωB97M(2) is a double hybrid.", "CCSD(T)": "On restricted Hartree–Fock orbitals, in x2c-TZVPPall, plus MP2's change on going to x2c-QZVPPall with added diffuse functions. Hf to Hg instead have cc-pwCVTZ-PP and cc-pwCVQZ-PP, with core potentials. The valence is correlated, with any shells just under it, and the rest is frozen. It isn't extrapolated to a complete basis.", "thermal_terms": "An ideal gas at 1 bar, of rigid rotors with PBE0-D3(BJ)'s unscaled harmonic vibrations. The entropy of modes under about 100 cm⁻¹ is damped by Grimme's formula. Only one conformer counts, so entropies and free energies of floppy molecules are rough. All the methods share these terms, and the spin–orbit shift.", "charges_and_bond_orders": "Intrinsic charges and spin populations come from the DFT code's own form of intrinsic atomic orbitals, and bond orders are Wiberg–Mayer indices in similar orbitals.", "spin_orbit_coupling": "Only degenerate radicals' first-order lowering is counted, from their PBE0 orbitals, or for a free atom from the DFT code's built-in PBE atom."}, "check_against_measurements": "On 25 measured binding enthalpies of neutral ligands (mostly CO on transition metals, and amines and ethers on group 13), ωB97M-V is off by a mean of 13 kJ/mol (12%), and misses the marks that were set beforehand. Its changes between like molecules are 52% off, and 23 of the 27 clear ones have the right sign. The other methods' mean errors are PBE0-D3(BJ) 14% (a miss), r²SCAN-D4 17% (a miss), ωB97M(2) 27% (a miss), CCSD(T) 9.9% on 18. CCSD(T)'s leaves out 2 cases with a free Cu atom or opposed spins, withheld by a rule made after this check showed that such values can be far off.", "check_of_the_search": "Of 139 random reactions that were searched again, with 2.5 times the effort and other random starts, 0 of 263 species and 2 of 32 saddles came out over 4 kJ/mol lower. The largest fall in a barrier was 41 kJ/mol (13%). The reaction enthalpies moved by a mean of 0.1 kJ/mol (0.04%). That leaves out 1 whose repeat hadn't ended.", "products_less_reactants": {"enthalpy_at_298_K_kJ_per_mol": {"ωB97M-V": 138.7, "PBE0-D3(BJ)": 138.4, "r²SCAN-D4": 138.8, "ωB97M(2)": 142.3, "CCSD(T)": 143.5}, "agreement": "The 5 values agree on its sign. They span 5 kJ/mol, or 4% of ωB97M-V's.", "its_parts_kJ_per_mol": {"ωB97M-V electronic energy": 148.4, "spin–orbit shift": 0.0, "PBE0-D3(BJ) zero-point energy": -10.6, "heating to 298 K": 0.9}, "PBE0-D3(BJ)_entropy_at_298_K_J_per_mol_K": 155, "ωB97M-V_Gibbs_energy_at_1_bar_kJ_per_mol": {"298 K": 92, "500 K": 59, "700 K": 27}, "D3(BJ)_dispersion's_part_of_PBE0's_value_kJ_per_mol": 15.4}, "the_broken_bond_in_PBE0-D3(BJ)": {"ligand": "NH2Me", "distances_Å": {"Ga–N": 2.055}, "bond_order": 0.45, "relaxed_force_constant_N_per_m": 128, "ligand's_intrinsic_charge_e": 0.31, "ligand's_Bader_charge_e": 0.16, "electronic_energy_to_part_the_unrelaxed_fragments_kJ_per_mol": 176, "their_relaxation_afterwards_kJ_per_mol": {"the rest": -26, "the ligand": -2}}, "ceilings_on_the_rate": {"method": "A rough ceiling, as no path was searched: the equilibrium constant, times the rate at which the two products would rejoin if every collision of hard spheres 5 Å across did so, and at most kT/h. A barrier to rejoining, a change of spin or the need to line up makes the real rate lower, perhaps by powers of ten. It's the forward rate alone, in the high-pressure limit, so a small molecule at a reactor's pressure can be far slower, and a surface far faster. The rates aren't checked against measurements, and an error of 10 kJ/mol changes one 8-fold at 300 °C. The methods share their entropies, whose error can be tenfold too, and isn't in the spread.", "200 °C": {"log10_of_the_rate_per_s": {"ωB97M-V": 2.8, "PBE0-D3(BJ)": 2.9, "r²SCAN-D4": 2.8, "ωB97M(2)": 2.4, "CCSD(T)": 2.3}, "spread_across_methods_in_powers_of_ten": 0.6, "in_ωB97M-V": {"set_by": "the products' parting", "ΔH_kJ_per_mol": 137, "log10_of_the_prefactor_of_exp(−ΔH/RT)_per_s": 17.9}}, "300 °C": {"log10_of_the_rate_per_s": {"ωB97M-V": 5.5, "PBE0-D3(BJ)": 5.5, "r²SCAN-D4": 5.5, "ωB97M(2)": 5.2, "CCSD(T)": 5.1}, "spread_across_methods_in_powers_of_ten": 0.5, "in_ωB97M-V": {"set_by": "the products' parting", "ΔH_kJ_per_mol": 136, "log10_of_the_prefactor_of_exp(−ΔH/RT)_per_s": 17.9}}, "400 °C": {"log10_of_the_rate_per_s": {"ωB97M-V": 7.4, "PBE0-D3(BJ)": 7.4, "r²SCAN-D4": 7.4, "ωB97M(2)": 7.1, "CCSD(T)": 7.0}, "spread_across_methods_in_powers_of_ten": 0.4, "in_ωB97M-V": {"set_by": "the products' parting", "ΔH_kJ_per_mol": 134, "log10_of_the_prefactor_of_exp(−ΔH/RT)_per_s": 17.8}}}, "species": [{"species": "GaBr3(NH2Me)", "name": "tribromo(methylamine)gallium", "formula": "CH5Br3GaN", "spin": "singlet", "starts_relaxed": {"by the learned potential": 32, "by DFT, until clearly higher": 2}, "in_PBE0-D3(BJ)": {"bonds_to_the_centre": [{"ligand": "Br", "count": 3, "distances_Å": {"Ga–Br": 2.299}, "bond_order": 0.92, "relaxed_force_constant_N_per_m": 182, "ligand's_intrinsic_charge_e": -0.3}, {"ligand": "NH2Me", "count": 1, "distances_Å": {"Ga–N": 2.055}, "bond_order": 0.45, "relaxed_force_constant_N_per_m": 128, "ligand's_intrinsic_charge_e": 0.31}], "angles_degrees": {"Br–Ga–Br": [116, 117], "Br–Ga–N": [100, 102]}, "centre's_charge_e": {"intrinsic": 0.59, "Bader": 1.49}, "dipole_moment_D": 6.1, "highest_filled_level_eV": -7.92, "orbital_gap_eV": 6.71, "zero_point_energy_kJ_per_mol": 186.4, "entropy_at_298_K_J_per_mol_K": 441, "strongest_harmonic_infrared_bands_[cm⁻¹,km/mol]": [[314, 113], [659, 38], [1060, 125], [1253, 40], [1631, 38]], "atoms_Å": "Ga 0.000 0.000 0.000; Br -1.135 -1.221 -1.583; Br 0.762 2.069 -0.649; Br -0.763 -0.176 2.163; C 2.547 -1.167 -1.067; N 1.753 -1.059 0.169; H 1.938 -1.650 -1.828; H 3.460 -1.740 -0.904; H 2.797 -0.164 -1.406; H 2.289 -0.610 0.906; H 1.498 -1.979 0.517"}}, {"species": "GaBr3", "name": "gallium tribromide", "formula": "Br3Ga", "spin": "singlet", "starts_relaxed": {"by the learned potential": 16, "by DFT, until clearly higher": 3}, "in_PBE0-D3(BJ)": {"bonds_to_the_centre": [{"ligand": "Br", "count": 3, "distances_Å": {"Ga–Br": 2.251}, "bond_order": 1.05, "relaxed_force_constant_N_per_m": 221, "ligand's_intrinsic_charge_e": -0.2}], "angles_degrees": {"Br–Ga–Br": [120]}, "centre's_charge_e": {"intrinsic": 0.61, "Bader": 1.4}, "dipole_moment_D": 0.0, "highest_filled_level_eV": -8.67, "orbital_gap_eV": 6.29, "zero_point_energy_kJ_per_mol": 7.2, "entropy_at_298_K_J_per_mol_K": 355, "strongest_harmonic_infrared_bands_[cm⁻¹,km/mol]": [[111, 4], [349, 129]], "atoms_Å": "Ga 0.000 0.000 0.000; Br 0.598 -1.378 -1.676; Br -0.030 2.226 -0.329; Br -0.569 -0.849 2.005"}}, {"species": "MeNH2", "name": "methylamine", "formula": "CH5N", "smiles": "CN", "spin": "singlet"}], "run_times": ["search over shapes, conformers and spins, with the learned potential OrbMol-v2, 3 runs (4 to 11 atoms): 12 to 52 s each on 4 vCPUs (AMD EPYC, Intel Xeon).", "PBE0-D3(BJ) relaxations and vibrations, in the DFT code (11 atoms): 292 s on 8 vCPUs (AMD EPYC).", "single points in four functionals, with PBE0's charges and bond orders, in the DFT code (11 atoms): 104 s on 8 vCPUs (AMD EPYC).", "PBE0-D3(BJ) relaxations and vibrations, in the DFT code, 2 runs (4 to 7 atoms): 18 to 244 s each on 4 vCPUs (AMD EPYC).", "single points in four functionals, with PBE0's charges and bond orders, in the DFT code, 2 runs (4 to 7 atoms): 11 to 42 s each on 4 vCPUs (AMD EPYC).", "CCSD(T) in a triple-zeta basis, and MP2 in a quadruple-zeta one, in the DFT code, 2 runs (4 to 11 atoms): 26 to 191 s each on 16 vCPUs (AMD EPYC).", "CCSD(T) in a triple-zeta basis, and MP2 in a quadruple-zeta one, in the DFT code (7 atoms): 5 s on 4 vCPUs (AMD EPYC).", "PBE0-D3(BJ) single points of the two unrelaxed fragments, in the DFT code (4 atoms): 10 s on 4 vCPUs (AMD EPYC)."]}